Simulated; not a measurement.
{"property": "binding energies and charge levels of a defect pair", "host": "crystalline InGaZnO₄, with Ga and Zn ordered in rows", "formula": "InGaZnO4", "space_group": "P2/m", "defect": "Al on a site of Zn next to a vacancy of O", "symbol": "Al_Zn–v_O", "method": "The defects' values and the gaps are calculated by DFT, and not measured. The main ones are the hybrid HSE06's, with PBE0's and r²SCAN's beside them where those were obtained. The program is the DFT code, a plane-wave PAW code, at 420 eV, with one mean-value k-point in each supercell. In every functional the cell is held at r²SCAN's lattice, and the host's sites and the distances between them are r²SCAN's. At each charge r²SCAN relaxed many starts in the small cell (sites, bonds made or broken, spins and random moves), and the best of those in the main cell. HSE06 then relaxed the best few at the charges that might be stable, with further starts where a carrier might settle on one atom. PBE0, whose gap is wider, relaxed HSE06's lowest states again. Charged cells have Kumagai and Oba's correction (Phys. Rev. B 89, 195205), by our own code, with the static permittivity. Band edges are the perfect crystal's in the same functional, a hybrid's from a coarse mesh plus r²SCAN's change to a fine one, and they aren't shifted to the measured gap. As a check of the size, r²SCAN's lowest structures were relaxed again in the large cell. There is no spin–orbit coupling, dispersion term or vibrational energy. Each run's spin is collinear and fixed. Open shells with no net spin were tried only on dangling bonds in a covalent crystal, or where some moments had turned over by themselves. Holes on separate anions were mostly tried only with parallel spins, so their net spin is undecided.", "known_error": "Against 60 measured levels of pairs, most of them in Si and none a deep one in an oxide, this method's HSE06 missed by 0.09 eV on average and by at most 0.42, so close levels or spins may be in the wrong order, and 14 of the 60 came out metastable or at or beyond a band's edge. Against 18 measured binding energies HSE06 missed by 0.21 eV on average and by at most 0.74, nearly always binding too strongly. Other functionals' values weren't checked against measurements. Levels in wide-gap oxides and nitrides are probably less sure, since they move with the share of exact exchange. The large cell moved about 95% of r²SCAN's levels and bindings by 0.09 eV or less, though it tends to move a layered host's further. Searching 61 defects again, with three times the random moves, found a lower state in HSE06 for 5 of them, by 0.2 to 0.5 eV, and at 7 of 183 stable charges.", "definitions": "The two parts are nearest neighbours of their kinds of site, and an interstitial lies beside its partner or on an atom beside it. A binding energy is the separate parts' energy less the pair's, so it's positive where they attract. At a fixed charge the parts share it in the cheapest way that their counted states allow, which may leave a hole (h⁺) or an electron (e⁻) to the crystal. At a given Fermi level each has its own stable charge, and electrons come and go at that level. A neutral defect is the lowest of its neutral state and its charged ones with their carriers given to the crystal, at the band's edge or self-trapped. Each charge has the lowest sites, shape and spin that were found for it, so a level may join states on unlike sites. Levels are thermodynamic. Stable charges, structures and unlabelled values are HSE06's. A level at or just beyond an edge is of a localised state, and may lie inside the real gap, above all where HSE06's is too narrow. Another functional's values are for the same charges, from its own valence band, and may lie outside its own gap. They're left out where no such state was obtained in it, or its lowest isn't counted. A state isn't counted if a carrier has over 30% of its weight spread on the far half of the atoms, so shallow, hydrogen-like levels are missing, and such a donor or acceptor shows as charged across the gap. Nor is one in which the host breaks down at an extreme charge, by joining its anions with more holes than the parts bring or by further atoms leaving their sites, though most that have a milder charge's shape do count, as do most pairs with v_O at +2. Such states weren't searched in full. A state's energy is its cell's less the perfect cell's, with its electrons exchanged at the valence band's top and no reservoir for its atoms. Its nearest atoms are in Å from its middle. An atom's moment is the spin in its share of the cell, which can be a neighbour's dangling bond's. A small v is a vacancy.", "notes_with_values_in_HSE06_unless_they_name_another_method": [], "band_gap_eV": {"HSE06": 2.98, "PBE0": 3.68, "r2SCAN": 1.78}, "binding_energies": {"at_fixed_charge": [{"reaction": "Al_Zn(+1) + v_O(+2) → Al_Zn–v_O(+3)", "binding_eV": {"HSE06": -0.85, "PBE0": -0.85, "r2SCAN": -0.84, "r2SCAN_in_the_large_cell": -0.87}}, {"reaction": "Al_Zn(+1) + v_O(0) → Al_Zn–v_O(+1)", "binding_eV": {"HSE06": -0.42, "PBE0": -0.42, "r2SCAN": -0.41, "r2SCAN_in_the_large_cell": -0.41}}], "by_fermi_level_in_HSE06": [{"fermi_level": "the valence band's top", "reaction": "Al_Zn(+1) + v_O(+2) → Al_Zn–v_O(+3)", "binding_eV": {"HSE06": -0.85}}, {"fermi_level": "mid-gap", "reaction": "Al_Zn(+1) + v_O(+2) → Al_Zn–v_O(+3)", "binding_eV": {"HSE06": -0.85}}, {"fermi_level": "the conduction band's bottom", "reaction": "Al_Zn(+1) + v_O(0) → Al_Zn–v_O(+1)", "binding_eV": {"HSE06": -0.42}}], "between_neutral_defects_in_HSE06": {"binding_eV": {"HSE06": -0.42}, "with_their_carriers_in_the_crystal": ["Al_Zn–v_O(+1)", "Al_Zn(+1)"]}}, "stable_charges_in_HSE06": [3, 1], "charge_transition_levels": [{"transition": "(+3/+1)", "above_valence_band_eV": {"HSE06": 2.31, "PBE0": 2.7, "r2SCAN": 1.28, "r2SCAN_in_the_large_cell": 1.23}, "below_conduction_band_in_HSE06_eV": 0.67}], "levels_of_metastable_charges_between": [{"transition": "(+3/+2)", "above_valence_band_eV": {"HSE06": 2.46, "r2SCAN": 1.44}, "below_conduction_band_in_HSE06_eV": 0.52}, {"transition": "(+2/+1)", "above_valence_band_eV": {"HSE06": 2.16, "r2SCAN": 1.12}, "below_conduction_band_in_HSE06_eV": 0.82}], "parts_alone": {"Al_Zn": {"stable_charges_in_HSE06": [1], "charge_transition_levels": []}, "v_O": {"stable_charges_in_HSE06": [2, 0], "charge_transition_levels": [{"transition": "(+2/0)", "above_valence_band_eV": {"HSE06": 2.53, "PBE0": 2.91, "r2SCAN": 1.49, "r2SCAN_in_the_large_cell": 1.46}, "below_conduction_band_in_HSE06_eV": 0.46}], "levels_of_metastable_charges_between": [{"transition": "(+2/+1)", "above_valence_band_eV": {"HSE06": 2.71, "PBE0": 3.1, "r2SCAN": 1.68, "r2SCAN_in_the_large_cell": 1.62}, "below_conduction_band_in_HSE06_eV": 0.27}, {"transition": "(+1/0)", "above_valence_band_eV": {"HSE06": 2.34, "PBE0": 2.72, "r2SCAN": 1.31, "r2SCAN_in_the_large_cell": 1.3}, "below_conduction_band_in_HSE06_eV": 0.64}]}}, "states": [{"method": "HSE06", "charge": 3, "stable_for_fermi_levels_eV": [0.0, 2.31], "net_spin_μB": 0, "structure": "One Al lies 0.45 Å from a 5-fold site of Zn, with 4 O at 1.74 to 1.82 Å. A 4-fold site of O is empty, 2.43 Å from the Al.", "energy_eV": {"HSE06": 3339.452}, "of_which_Kumagai_Oba_correction_eV": 0.942, "nearest_atoms": ["Al 0.03 0.02 1.22", "O 1.50 -0.80 0.78", "O 0.06 1.70 0.77", "O -1.48 -0.86 0.88", "O 0.11 0.07 3.03", "In 1.79 -1.04 -2.31", "In -1.80 -1.05 -2.42", "In -0.01 2.10 -2.35", "O 1.55 0.90 -3.09", "O -1.59 0.91 -3.24", "O 0.00 -1.83 -3.24"]}, {"method": "HSE06", "charge": 2, "stable_for_fermi_levels_eV": null, "net_spin_μB": 1, "structure": "One Al lies 0.41 Å from a 5-fold site of Zn, with 4 O at 1.75 to 1.84 Å. A 4-fold site of O is empty, 2.40 Å from the Al. Its largest moments, in μB, are 0.16 on In, 0.14 on In and 0.12 on In.", "energy_eV": {"HSE06": 3341.912}, "of_which_Kumagai_Oba_correction_eV": 0.411}, {"method": "HSE06", "charge": 1, "stable_for_fermi_levels_eV": [2.31, 2.98], "net_spin_μB": 0, "structure": "One Al lies on a 5-fold site of Zn, with 4 O at 1.75 to 1.80 Å. A 4-fold site of O is empty, 2.59 Å from the Al.", "energy_eV": {"HSE06": 3344.073}, "of_which_Kumagai_Oba_correction_eV": 0.086, "nearest_atoms": ["Al -0.04 -0.02 -1.29", "Ga 0.00 1.72 1.61", "Ga 1.49 -0.86 1.60", "O -0.07 -0.04 -3.05", "O 0.02 1.68 -0.80", "O 1.46 -0.82 -0.79", "O -1.54 -0.89 -0.81", "Zn -1.54 -0.88 1.60", "O 1.61 -0.93 3.51", "O 0.00 1.86 3.51", "O -1.61 -0.93 3.56"]}], "search": {"charges_tried": [-1, 0, 1, 2, 3], "r2SCAN_relaxations_in_the_small_cell": 254, "r2SCAN_relaxations_in_the_main_cell": 17, "HSE06_relaxations": 3}, "host_crystal": {"lattice": "relaxed in r²SCAN", "primitive_cell_Å": ["6.6339 0.0247 0.0277", "-1.6478 2.8541 0.0000", "1.6985 0.9806 8.6079"], "atoms_Å": ["Ga 1.6543 2.8578 0.0470", "In 1.6927 2.8800 5.5759", "Ga 0.0327 1.9216 2.4968", "O 1.6350 2.8467 2.2002", "O 0.0520 1.9327 0.3436", "O 6.6606 1.9428 4.4664", "O 5.0066 0.9878 6.7130", "Zn 1.6929 0.9774 8.5639", "In 5.0097 2.8923 5.5897", "Zn 3.3403 1.9285 2.5878", "O 5.0529 2.9173 2.3209", "O 3.2680 1.8868 0.2505", "O 3.3670 1.9440 4.5695", "O 1.6662 0.9620 6.5822"], "static_permittivity_in_r2SCAN_xx_yy_zz": [9.2, 9.1, 17.2], "supercells": {"small": {"atoms": 84, "nearest_image_Å": 9.9}, "main": {"atoms": 168, "nearest_image_Å": 13.2, "matrix": [[-2, -3, 1], [0, 3, -1], [-1, -3, -1]], "k_point": [0.147, 0.187, -0.292]}, "large": {"atoms": 336, "nearest_image_Å": 17.3}}}, "run_times": ["search of many r²SCAN relaxations, four at a time, in the small cell, 10 runs (83 to 84 atoms): 662 to 1,885 s each on 16 vCPUs (AMD EPYC).", "r²SCAN relaxation, in the main cell, 21 runs: 74 to 319 s each on 8 vCPUs (AMD EPYC, Intel Xeon).", "HSE06 band edges, in the primitive cell (14 atoms): 20 s on 32 vCPUs (AMD EPYC).", "r²SCAN band edges, in the primitive cell, 2 runs (14 atoms): 8 to 75 s each on 32 vCPUs (AMD EPYC).", "HSE06 relaxation, in the main cell, 4 runs: 7 to 12 s each on one H100.", "r²SCAN relaxation, in the large cell: 64 s on 32 vCPUs (AMD EPYC).", "r²SCAN relaxation, in the large cell, 2 runs: 7 to 8 s each on one H100.", "PBE0 relaxation, in the main cell, 3 runs: 7 s each on one H100.", "PBE0 band edges, in the primitive cell (14 atoms): 19 s on 32 vCPUs (AMD EPYC)."]}